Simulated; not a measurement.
{"formula": "Ni2GeSi", "space_group": "Pmn2_1", "property": "Bader charges", "method": {"name": "r²SCAN, with Bader's analysis of the density", "program": "our DFT code", "known_error": "In our tests on over 100 crystals, our DFT code's and VASP's mean charges of an element differed by 0.01 e in the median, and by about 0.3 e at most, in perchlorates, where our DFT code's match a calculation with all the electrons."}, "notes": ["Sites are numbered by element in the order of the structure's list, and are given only where an element's atoms differ by 0.05 e or more.", "A Bader charge is not an oxidation state: in a salt it's usually smaller, and in an alloy it also counts how the atoms share the space.", "Our own script averages the atoms' charges, and gives any maximum of the density on a bond between two like atoms of a non-metal or metalloid to those atoms.", "Electrons between the atoms, as in an electride, count as an atom's unless the density has a maximum there."], "structure": {"cell": {"a": 3.365, "b": 5.26, "c": 5.691}, "sites": [["Ni", "2a", 0, 0.2319, 0], ["Ni", "2a", 0, 0.7556, 0.1206], ["Ge", "2a", 0, 0.5643, 0.7282], ["Si", "2a", 0, 0.0655, 0.3945]], "relaxed_in": "r²SCAN", "starting_structure": "a calculated one from the Open Quantum Materials Database"}, "values": {"mean_charges_e": {"Ni": -0.33, "Ge": 0.16, "Si": 0.5}, "charges_of_unlike_sites_e": {"Ni1": -0.28, "Ni2": -0.38}, "mean_basin_volumes_Å3": {"Ni": 11.9, "Ge": 14.3, "Si": 12.2}}, "ground_state": {"method": "r²SCAN", "program": "our DFT code", "energy_above_hull_meV_per_atom": 36, "magnetic_order": "none"}, "run_times": {"this_property": ["Our DFT code, r²SCAN single point with Bader charges (8 atoms, 840 k-points): 50 s on 4 vCPUs (AMD EPYC)."]}}